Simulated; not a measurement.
{"formula": "Y4CuGa", "space_group": "C2/c", "property": "orbital make-up of the electronic states", "method": {"name": "r²SCAN, with Löwdin's projections of the states", "program": "our DFT code", "known_error": "In our tests on 61 crystals, our DFT code and VASP agreed within 0.05 eV on a centre and 1 point on a share nine times in ten, but another choice of orbitals often changes a share by 10 to 60% of itself, and typically moves a centre by 0.1 eV, or by 0.3 for an early metal's d and 0.7 for a metal's p."}, "notes": ["Our DFT code projects the states on free atoms' orbitals, made orthogonal by Löwdin's method, and our own script averages over energy, so counts and shares are approximate.", "A shell's centre is the mean energy of the middle 80% of its filled states, over all its element's atoms, and its marks are the means around their 10% and 90% points. Its count includes its share of the bonds, so a formally empty shell has one too.", "Energies are from the Fermi level, and states are counted down to −12 eV, or −17 for Y 4d, Ga 4s and Ga 4p. A shell may have gaps between its marks, so its centre is a mean and needn't be a level. Weight in a distant band can pull a mark far out, and the centre too.", "Densities of states are of both spins, and are converged to about 5%, except beside narrow peaks and in dips. Those at the Fermi level are averaged over about 0.1 eV, so beside a steep edge they take in its tail.", "The rest of the states lies in shells that aren't named, such as most elements' outer s, or in no orbital, as between the atoms. Most metals' empty p shells aren't projected on, so their neighbours' counts and shares take in part of that weight.", "The d shell of Y is wide enough to take in part of the neighbours' states, so its weight in the filled states and at the Fermi level can be too high."], "caution": "The crystal's structure or ground state is in some doubt; see the notes after the results.", "structure": {"cell": {"a": 8.994, "b": 13.599, "c": 6.355, "beta": 124.27}, "sites": [["Y", "8f", 0.1268, 0.1868, 0.0998], ["Y", "8f", 0.2079, 0.4361, 0.2926], ["Cu", "4e", 0, 1.0009, 0.25], ["Ga", "4e", 0, 0.6286, 0.25]], "relaxed_in": "r²SCAN", "starting_structure": "a calculated one from the Alexandria database"}, "values": {"filled_shells": {"Y 4d": {"electrons_per_atom": 2.0, "centre_eV": -1.28, "lower_mark_eV": -4.0, "upper_mark_eV": -0.2}, "Cu 3d": {"electrons_per_atom": 9.7, "centre_eV": -3.38, "lower_mark_eV": -3.6, "upper_mark_eV": -2.9}, "Ga 4s": {"electrons_per_atom": 1.2, "centre_eV": -6.2, "lower_mark_eV": -6.7, "upper_mark_eV": -4.0}, "Ga 4p": {"electrons_per_atom": 2.6, "centre_eV": -1.52, "lower_mark_eV": -2.9, "upper_mark_eV": -0.5}}, "states_at_the_fermi_level_per_eV_per_atom": 0.76, "mean_states_per_eV_per_atom_in_ranges_from_the_fermi_level": {"−1.5 to 0 eV": 0.88, "−0.3 to 0 eV": 1.04, "0 to 0.3 eV": 0.84, "0 to 1.5 eV": 0.97}, "shares_at_the_fermi_level_percent": {"Y 4d": 76, "Ga 4p": 8, "Cu 3d": 2, "Ga 4s": 1, "the rest": 14}, "states_at_the_fermi_level_per_eV_per_atom_of_its_element": {"Y 4d": 0.87, "Cu 3d": 0.081, "Ga 4s": 0.026, "Ga 4p": 0.36}}, "ground_state": {"method": "r²SCAN", "program": "our DFT code", "energy_above_hull_meV_per_atom": 93, "magnetic_order": "ferromagnetic", "kind_of_order_is_decided_in_this_method": false}, "notes_on_the_results": {"notes": ["Within 1.5 eV of the Fermi level the density of states, per eV and atom and averaged over about 0.1 eV, is highest (1.27) at +0.65 eV. Within 1.5 eV of the Fermi level it is lowest (0.51) at the lower end of that range.", "The remaining notes are on the crystal's structure and ground state.", "DFT often gives a metal weak moments that the real one lacks, so this one's may not be real."]}, "run_times": {"this_property": ["Our DFT code, r²SCAN single point with density of states (12 atoms, 6×6×6 k-mesh, 12×12×12 k-mesh for the density of states, spin-polarised): 6.0 min on 16 vCPUs (Intel Xeon)."]}}